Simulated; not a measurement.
{"formula": "BaLaNi2Sb2", "space_group": "P-3m1", "property": "optical response and colour of a metal", "method": {"name": "r²SCAN+rVV10", "program": "dft", "known_error": "In our tests on 21 metals, its reflectance near 633 nm missed the measured one by 4 percentage points in the median, but by 19 to 28 in copper, TiN and AuAl₂, and in an earlier test by 38 in VN."}, "notes": ["The spectrum is that of independent particles, without local fields or spin–orbit coupling. The free electrons' damping isn't calculated, but taken as 0.1 eV. The transitions between bands are smeared by 0.1 eV, and their lifetimes, which would smooth peaks and dips, are left out.", "A reflectance is a flat surface's at normal incidence, and the colour is that of its mirror reflection in daylight. They and ε are means over polarisations. The film is free-standing and has that mean ε, and the sunlight is AM1.5G. The sphere is far smaller than the wavelength, and a value for a range is a mean over photon energy. The dip is the lowest clear local minimum from 390 to 750 nm, and its place is only rough.", "r²SCAN+rVV10 misplaces the f levels of La, so the transitions from or to them are unreliable.", "The lowest plasmon is taken as the first energy at which ε₁ rises through zero with an ε₂ under 2, or under 5 if that zero is sharp. The strongest peak of energy loss can lie far higher. Over 8 eV ε₁ often grazes zero, so the plasmon can be many eV wide, and another zero could have counted. Its energy hasn't been tested against measurement."], "structure": {"cell": {"a": 4.381, "c": 9.239}, "sites": [["Ba", "1a", 0, 0, 0], ["La", "1b", 0, 0, 0.5], ["Ni", "2d", "1/3", "2/3", 0.2808], ["Sb", "2d", "1/3", "2/3", 0.7348]], "relaxed_in": "r²SCAN+rVV10", "starting_structure": "a calculated one from the Alexandria database"}, "values": {"unscreened_plasma_energy_of_free_electrons_eV": 2.93, "least_unscreened_plasma_energy_over_polarisations_eV": 0.53, "polarisation_of_plasmon_and_onset": "across c", "lowest_plasmon_eV": 11.79, "interband_onset_eV": null, "reflectance_percent": {"450 nm": 28, "550 nm": 29, "633 nm": 43, "650 nm": 45}, "permittivity_at_633_nm": {"ε1": 0.06, "ε2": 10}, "dip_in_reflectance": {"wavelength_nm": 440, "reflectance_percent": 27}, "interband_ε2": {"0.5 eV": 35, "0.75 eV": 14, "1 eV": 21, "1.25 eV": 14, "1.5 eV": 15, "2 eV": 9.6, "3 eV": 6.6, "5 eV": 9.7}, "colour_CIELAB": {"L*": 63, "a*": 10, "b*": 6, "C*": 12}, "sunlight_absorbed_by_an_opaque_piece_percent": 55, "daylight_through_a_10_nm_film_percent": 52, "width_of_hyperbolic_range_eV": 0.07, "absorption_of_a_small_sphere_in_water_um2_per_um3": {"400 to 700 nm": 20, "700 to 1350 nm": 8.5}, "mean_interband_ε2_from_800_to_2500_nm": 18}, "ground_state": {"method": "r²SCAN+rVV10", "program": "dft", "energy_above_hull_meV_per_atom": 74, "magnetic_order": "none"}, "notes_on_the_results": {"notes": ["The free electrons' plasma energy is 2.93 eV (3.6 across c and 0.5 along c). The plasmon is given for light polarised across c, where the crystal conducts best. That polarisation's ε₁ first rises through zero at 2.07 eV, but with an ε₂ of 5.4 that is too damped to count as a plasmon. The lowest zero that is sharp, or has little loss, is the plasmon at 11.79 eV.", "Up to 8 eV, the mean ε₂ of the transitions between bands has local peaks of 9.1 at 3.5 eV and 10 at 5.1 eV. For light polarised across c, the ε₂ of the transitions between bands is already over 1 at 0.3 eV, the lowest energy that is looked at, so no onset is given. A clear window, in which it stays under 1 just above the plasmon, is looked for only where the plasmon lies under 5 eV.", "At 633 nm, by axis, ε is −1.3 + 6.3i across c and 2.8 + 18i along c. Depending on the polarisation, it reflects 40% across c and 50% along c, a contrast of 10 points.", "Between 0.5 and 5 eV, a small sphere of it in water absorbs with its most prominent peak at 2.05 eV, where its cross-section for each volume is 24 μm² per μm³ and ε is −0.23 + 5.5i for the polarisation that absorbs most. By 5 eV that cross-section has risen further, to 38. The sphere's plasmon needs ε₁ near −3.5 and a small ε₂.", "From 0.65 eV to 0.72 eV the crystal is hyperbolic: ε₁ is negative for one polarisation and positive for another, and in both larger in size than ε₂. The loss matters least at 0.68 eV, where ε is −29 + 27i across c and 21 + 6.1i along c. Its lower end is set by the negative ε₁, and just beyond it ε is −34 + 35i across c. Its upper end is set by the negative ε₁, and just beyond it ε is −21 + 21i across c."]}, "run_times": {"this_property": ["r²SCAN+rVV10 single point with independent-particle optics (6 atoms, 450 k-points, 114 bands, k·p interpolation between the k-points): 62 s on 4 vCPUs (AMD EPYC)."]}}